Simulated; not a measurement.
{"formula": "Na3YU2Se6", "space_group": "C2/m", "property": "orbital make-up of the electronic states", "method": {"name": "r²SCAN+rVV10, with Löwdin's projections of the states", "program": "our DFT code", "known_error": "In our tests on 61 crystals, our DFT code and VASP agreed within 0.05 eV on a centre and 1 point on a share nine times in ten, but another choice of orbitals often changes a share by 10 to 60% of itself, and typically moves a centre by 0.1 eV, or by 0.3 for an early metal's d and 0.7 for a metal's p."}, "notes": ["Our DFT code projects the states on free atoms' orbitals, made orthogonal by Löwdin's method, and our own script averages over energy, so counts and shares are approximate.", "A shell's centre is the mean energy of the middle 80% of its filled states, over all its element's atoms, and its marks are the means around their 10% and 90% points. Its count includes its share of the bonds, so a formally empty shell has one too.", "In reality the 5f states of U are much changed by spin–orbit coupling and by correlation, which are left out, so their figures are only a rough guide.", "The shares of the highest filled and the lowest empty state are means over any states that are degenerate with them. Those within 0.3 eV can differ, since a flatter band nearby can outweigh that state.", "The rest of the states lies in shells that aren't named, such as most elements' outer s, or in no orbital, as between the atoms. Most metals' empty p shells aren't projected on, so their neighbours' counts and shares take in part of that weight.", "The d shells of Y and U are wide enough to take in part of the neighbours' states, so their weight in the filled states can be too high.", "These states are calculated without spin–orbit coupling, which would split Se 4p, and could mix or swap the make-up of the band edges.", "The remaining notes are on the crystal's structure and ground state.", "A partly filled 5f shell has several states in r²SCAN, and a calculation can end in one that is up to 0.1 eV per atom above the lowest, with another gap and another ranking of the magnetic orders.", "The ground state's moments on uranium are the spins alone, without the orbital moments that spin–orbit coupling brings. The real moments on uranium, and their order, may be quite different, or they may vanish.", "r²SCAN puts the filled 5f levels of uranium too high and the empty ones too low, so the real gap may be much wider than r²SCAN's.", "The ground state's band edges weren't searched for again with spin–orbit coupling, so its gap with that may be too wide. The ground state's two gaps alone don't show whether spin–orbit coupling has inverted the bands.", "With spin–orbit coupling a gap in r²SCAN+rVV10 is usually too narrow, unless the bands are inverted, so it needn't be nearer the real one than the gap without.", "r²SCAN+rVV10 can choose the wrong magnetic order, or give one to a crystal that really has none."], "structure": {"cell": {"a": 7.256, "b": 12.567, "c": 7.292, "beta": 109.37}, "sites": [["Na", "2a", 0, 0, 0], ["Na", "4g", 0, 0.3328, 0], ["Y", "2d", 0, 0.5, 0.5], ["U", "4h", 0, 0.1667, 0.5], ["Se", "4i", 0.2521, 0, 0.7376], ["Se", "8j", 0.243, 0.3365, 0.7383]], "relaxed_in": "r²SCAN+rVV10", "starting_structure": "a calculated one from the Alexandria database"}, "values": {"filled_shells": {"Y 4d": {"electrons_per_atom": 1.8, "centre_eV": null, "lower_mark_eV": null, "upper_mark_eV": -1.9}, "U 6d": {"electrons_per_atom": 2.0, "centre_eV": null, "lower_mark_eV": null, "upper_mark_eV": -2.6}, "U 5f": {"electrons_per_atom": 3.2, "centre_eV": -0.34, "lower_mark_eV": -2.3, "upper_mark_eV": 0.0}, "Se 4p": {"electrons_per_atom": 4.7, "centre_eV": -3.47, "lower_mark_eV": -4.6, "upper_mark_eV": -2.5}}, "shares_within_0.3_eV_of_the_valence_band_top_percent": {"U 5f": 89, "Se 4p": 5, "U 6d": 3, "Y 4d": 2, "the rest": 1}, "shares_within_0.3_eV_of_the_conduction_band_bottom_percent": {"U 6d": 50, "Y 4d": 25, "Se 4p": 10, "U 5f": 6, "the rest": 9}, "shares_of_the_highest_filled_state_percent": {"U 5f": 89, "Se 4p": 7, "Y 4d": 2, "U 6d": 1, "the rest": 1}, "shares_of_the_lowest_empty_state_percent": {"U 6d": 54, "Y 4d": 27, "Se 4p": 9, "U 5f": 1, "the rest": 9}}, "ground_state": {"method": "r²SCAN+rVV10", "program": "our DFT code", "energy_above_hull_meV_per_atom": 6, "magnetic_order": "antiferromagnetic"}, "notes_on_the_results": {"notes": ["Part of Y 4d lies far down, among the s bands, which pull its lower mark down to −11.4 eV, and can pull its centre too, which comes out at −4.21 eV, so neither is given as a value.", "Part of U 6d lies far down, among the s bands, which pull its lower mark down to −13.5 eV, and can pull its centre too, which comes out at −4.88 eV, so neither is given as a value.", "Energies are from the valence-band top, and states are counted down to −12 eV, or −17 for Y 4d, U 6d and Se 4p. A shell may have gaps between its marks, so its centre is a mean and needn't be a level. Weight in a distant band can pull a mark far out, and the centre too."]}, "run_times": {"this_property": ["Our DFT code, r²SCAN+rVV10 single point with density of states (24 atoms, 60 k-points, 336-point k-mesh for the density of states, spin-polarised): 9.5 min on 16 vCPUs (AMD EPYC)."]}}